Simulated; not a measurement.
{"formula": "BeSiAsP", "space_group": "Cc", "property": "point defect", "of": {"defect": "Si on Be's site"}, "method": {"name": "HSE06 supercell at one k-point, with the atoms held where r²SCAN left them after a search in PBEsol, and corrected for its size", "program": "VASP 6.6.1, with our DFT code for the band gap and the permittivities, and pydefect 0.10.1 for the correction", "known_error": "This sort of defect wasn't checked systematically, but donors' levels deeper than 0.1 eV were 0.3 eV from measured ones on average, and anion vacancies' 0.5 eV."}, "notes": ["Charges from +2 to 0 were calculated, in a supercell of 48 atoms whose images lie 9.8 Å apart. There, at one mean-value k-point, away from Γ, VASP relaxed nine defect structures with PBEsol, and then, with r²SCAN, the best at each charge that the defect held. A relaxation stops, often at its first step in the second functional, once it is predicted to gain under 4 meV more in the first or 8 meV in the second, and that gain is counted. One that runs out of steps may have up to 50 meV left. The size correction (after Kumagai and Oba) uses a static permittivity of 10.1 to 10.5 by axis.", "Only the nearest neighbours are listed, so longer bonds may be left out.", "The remaining notes are on the crystal's structure and ground state.", "The gap in r²SCAN is typically 20 to 30% too narrow, by our tests."], "caution": "Some of these results are doubtful; see the notes after them.", "structure": {"cell": {"a": 7.39, "b": 7.39, "c": 6.372, "beta": 125.22}, "sites": [["Be", "4a", 0, 0.133, 0], ["Si", "4a", 0.0134, 0.3807, 0.4999], ["As", "4a", 0.1241, 0.1164, 0.7501], ["P", "4a", 0.1392, 0.3685, 0.2499]], "relaxed_in": "r²SCAN", "starting_structure": "a calculated one from the Open Quantum Materials Database"}, "values": {"host_band_gap_eV": 1.71, "stable_charges": [2, 1, 0], "further_charges_may_be_stable": true, "transition_levels": [{"charges": "+2/+1", "above_valence_band_eV": null, "below_conduction_band_eV": null}, {"charges": "+1/0", "above_valence_band_eV": null, "below_conduction_band_eV": null}]}, "ground_state": {"method": "r²SCAN", "program": "our DFT code", "energy_above_hull_meV_per_atom": 4, "magnetic_order": "none"}, "notes_on_the_results": {"notes": ["VASP then ran HSE06 on three of the defect's structures and on the perfect cell, with the atoms held. Those are the states that were stable in r²SCAN or might become so, and the hybrid hasn't tested any other charge. The valence-band top is the perfect cell's highest level, moved by r²SCAN's step from its k-point to the true top, and the gap of 1.7 eV is HSE06's by our DFT code.", "A carrier is widely spread in the hybrid. In so small a cell its exchange with itself and the size correction then make its level too deep, so that isn't settled.", "As the Fermi level rises through the gap, the defect's charge goes from +2 to +1, then 0. (+2/+1) isn't settled, and came out 1.34 eV above the valence-band top and 0.37 eV below the conduction-band bottom. (+1/0) isn't settled: at a charge of 0, a further electron may well be held like the one before it, but this method can't show by how much. It isn't known whether the defect can turn negative.", "Counting from the valence-band top, the study from r²SCAN's energies, in the same gap, has (+2/+1) at 1.36 eV; (+1/0) at 1.67 eV.", "At a charge of +2, it has 2 P at 2.26 Å and 2 As at 2.35 Å, where Be had 2 P at 2.18 Å and 2 As at 2.25 Å. At a charge of +1, with one unpaired electron and 34% of the atoms' spin on one Si and one As, it has 2 P at 2.26 Å and 2 As at 2.36 Å, where Be had 2 P at 2.18 Å and 2 As at 2.25 Å.", "At a charge of +1 a carrier has a wide orbital, which in so small a cell gains up to 0.15 eV too much by exchange with itself, so it may be bound that much less.", "These further numbers aren't settled. By HSE06's own states, at +2, +1 and 0, (+1/0) lies 0.05 eV inside the conduction band. The energy of so spread an electron depends on the cell. At its one k-point, the perfect crystal's lowest empty level lies 0.62 eV above the conduction-band bottom, and the electron gains up to 0.15 eV by exchange with itself."]}, "run_times": {"this_property": ["Our DFT code, r²SCAN single point (8 atoms, 75 k-points): 9 s on 4 vCPUs (AMD EPYC).", "Our DFT code, HSE06 single point with band energies, 2 runs (8 atoms, 5×5×5 k-mesh): 47 s (bands at 1 k-point) and 58 s (bands at 2 k-points) on 16 vCPUs (AMD EPYC).", "Our DFT code, r²SCAN single point with band energies (8 atoms, 128 k-points, bands at 4 k-points): 12 s on 4 vCPUs (AMD EPYC).", "Our DFT code, r²SCAN DFPT Γ-point phonons, permittivity and Born charges with their ground state (8 atoms, 147 k-points, 686-point k-mesh for the density and further k-points of its own for the field's response): 75 s on 16 vCPUs (AMD EPYC).", "pydefect, finite-size charge corrections, 8 runs: 2 to 3 s each on 4 vCPUs, summing to 19 s.", "Its runs, timed or not, include those on the perfect crystal, and the semilocal search for the defect's structures."]}}